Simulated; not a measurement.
{"formula": "Ge2V2O7", "space_group": "C2/c", "property": "Raman spectrum", "method": {"name": "harmonic modes at Γ, from force constants by displacements in r²SCAN+U, and Raman tensors by perturbation theory in PBEsol, with Placzek's formula for a powder's areas at 532 nm and 300 K, off resonance", "program": "The DFT code, with our own scripts for the modes, their symmetries and their areas", "known_error": "In our tests on 11 magnets with a gap, ten of them with a U, half of 62 measured Raman lines were met within 1.2%, and nine in ten within 3.8%."}, "notes": ["Strongest means of largest area. Widths aren't calculated, and a narrow line may stand taller.", "At third order the DFT code takes a magnet only in a GGA without a U, whose gap is usually far too narrow, and the response may then be several times too large. So the lines' areas, the permittivity and any longitudinal frequency are unsettled, and nothing that rests on them counts as a value.", "Only a few kinds of bond are examined in naming a mode's motion, so it may also stretch others.", "Scattering by magnons is left out.", "The remaining notes are on the crystal's structure and ground state.", "In our tests on oxides, the gap in r²SCAN with a U missed measured ones by 0.5 eV on average, and was about as often too wide as too narrow.", "r²SCAN+U can choose the wrong magnetic order, or give one to a crystal that really has none."], "caution": "Some of these results are doubtful; see the notes after them.", "values": {"lines_allowed_by_symmetry": 33, "strongest_line_cm-1": null, "strongest_line_percent_of_area": null, "strongest_line_efficiency_1e-9_per_cm_per_sr": null, "total_efficiency_1e-9_per_cm_per_sr": null, "lines": [{"frequency_cm-1": 87, "symmetry": "Bg", "area_percent_of_strongest": null, "kinetic_energy_and_motion": "Ge 54%, O 32%"}, {"frequency_cm-1": 88, "symmetry": "Ag", "area_percent_of_strongest": null, "kinetic_energy_and_motion": "O 65%, Ge 32%"}, {"frequency_cm-1": 110, "symmetry": "Ag", "area_percent_of_strongest": null, "kinetic_energy_and_motion": "O 74%, Ge 24%"}, {"frequency_cm-1": 112, "symmetry": "Bg", "area_percent_of_strongest": null, "kinetic_energy_and_motion": "O 69%, Ge 29%"}, {"frequency_cm-1": 146, "symmetry": "Bg", "area_percent_of_strongest": null, "kinetic_energy_and_motion": "O 46%, Ge 44%"}, {"frequency_cm-1": 175, "symmetry": "Ag", "area_percent_of_strongest": null, "kinetic_energy_and_motion": "Ge 53%, V 26%, O 21%"}, {"frequency_cm-1": 178, "symmetry": "Bg", "area_percent_of_strongest": null, "kinetic_energy_and_motion": "O 50%, V 34%, Ge 15%"}, {"frequency_cm-1": 199, "symmetry": "Ag", "area_percent_of_strongest": null, "kinetic_energy_and_motion": "V 40%, Ge 31%, O 29%"}, {"frequency_cm-1": 232, "symmetry": "Bg", "area_percent_of_strongest": null, "kinetic_energy_and_motion": "O 54%, V 25%, Ge 20%"}, {"frequency_cm-1": 241, "symmetry": "Ag", "area_percent_of_strongest": null, "kinetic_energy_and_motion": "V 77%, O 18%"}, {"frequency_cm-1": 252, "symmetry": "Bg", "area_percent_of_strongest": null, "kinetic_energy_and_motion": "O 49%, V 43%"}, {"frequency_cm-1": 263, "symmetry": "Ag", "area_percent_of_strongest": null, "kinetic_energy_and_motion": "O 67%, Ge 23%"}, {"frequency_cm-1": 272, "symmetry": "Bg", "area_percent_of_strongest": null, "kinetic_energy_and_motion": "O 61%, V 28%"}, {"frequency_cm-1": 302, "symmetry": "Bg", "area_percent_of_strongest": null, "kinetic_energy_and_motion": "O 63%, Ge 29%"}, {"frequency_cm-1": 323, "symmetry": "Ag", "area_percent_of_strongest": null, "kinetic_energy_and_motion": "O 80%"}, {"frequency_cm-1": 346, "symmetry": "Bg", "area_percent_of_strongest": null, "kinetic_energy_and_motion": "O 78%, Ge 16%"}, {"frequency_cm-1": 354, "symmetry": "Ag", "area_percent_of_strongest": null, "kinetic_energy_and_motion": "O 60%, V 26%"}, {"frequency_cm-1": 363, "symmetry": "Bg", "area_percent_of_strongest": null, "kinetic_energy_and_motion": "V 63%, O 25%"}, {"frequency_cm-1": 394, "symmetry": "Ag", "area_percent_of_strongest": null, "kinetic_energy_and_motion": "O 44%, V 42%"}, {"frequency_cm-1": 433, "symmetry": "Ag", "area_percent_of_strongest": null, "kinetic_energy_and_motion": "O 69%, V 22%"}, {"frequency_cm-1": 461, "symmetry": "Bg", "area_percent_of_strongest": null, "kinetic_energy_and_motion": "O 51%, V 38%"}, {"frequency_cm-1": 473, "symmetry": "Ag", "area_percent_of_strongest": null, "kinetic_energy_and_motion": "O 56%, Ge 36%"}, {"frequency_cm-1": 496, "symmetry": "Bg", "area_percent_of_strongest": null, "kinetic_energy_and_motion": "O 93%"}, {"frequency_cm-1": 514, "symmetry": "Ag", "area_percent_of_strongest": null, "kinetic_energy_and_motion": "O 62%, V 22%, Ge 16%"}, {"frequency_cm-1": 552, "symmetry": "Bg", "area_percent_of_strongest": null, "kinetic_energy_and_motion": "O 67%, V 20%"}, {"frequency_cm-1": 555, "symmetry": "Ag", "area_percent_of_strongest": null, "kinetic_energy_and_motion": "O 80%"}, {"frequency_cm-1": 748, "symmetry": "Ag", "area_percent_of_strongest": null, "kinetic_energy_and_motion": "O 90%; stretches Ge–O"}, {"frequency_cm-1": 760, "symmetry": "Bg", "area_percent_of_strongest": null, "kinetic_energy_and_motion": "O 90%; stretches Ge–O"}, {"frequency_cm-1": 782, "symmetry": "Ag", "area_percent_of_strongest": null, "kinetic_energy_and_motion": "O 90%; stretches Ge–O"}, {"frequency_cm-1": 794, "symmetry": "Bg", "area_percent_of_strongest": null, "kinetic_energy_and_motion": "O 90%; stretches Ge–O"}, {"frequency_cm-1": 876, "symmetry": "Ag", "area_percent_of_strongest": null, "kinetic_energy_and_motion": "O 95%; stretches Ge–O"}, {"frequency_cm-1": 897, "symmetry": "Bg", "area_percent_of_strongest": null, "kinetic_energy_and_motion": "O 87%; stretches Ge–O"}, {"frequency_cm-1": 919, "symmetry": "Bg", "area_percent_of_strongest": null, "kinetic_energy_and_motion": "O 95%; stretches Ge–O"}], "optical_modes_by_where_symmetry_allows_them": {"Raman": "16Ag + 17Bg", "infrared": "15Au + 15Bu"}, "mean_electronic_permittivity_in_PBEsol": null}, "structure": {"cell": {"a": 7.238, "b": 8.256, "c": 9.985, "beta": 110.05}, "sites": [["Ge", "8f", 0.1966, -0.0024, 0.2058], ["V", "8f", 0.0529, 0.3268, 0.9795], ["O", "4e", 0, 0.0752, 0.25], ["O", "8f", 0.099, 0.4776, 0.1354], ["O", "8f", 0.1482, 0.1833, 0.6152], ["O", "8f", 0.245, 0.1518, 0.099]], "relaxed_in": "r²SCAN+U (U = 1 eV on V)", "starting_structure": "a calculated one from the Materials Project"}, "ground_state": {"method": "r²SCAN+U", "program": "dft", "energy_above_hull_meV_per_atom": 58, "magnetic_order": "antiferromagnetic"}, "notes_on_the_results": {"notes": ["Those differ slightly, which adds to the error of any difference between the runs, and can by itself fail a check.", "By the unsettled areas, the line of largest area, at 876 cm⁻¹ and of symmetry Ag, has an efficiency of 22594 × 10⁻⁹ per cm and steradian, and 18% of the area of all the lines. Together, they have 124520 × 10⁻⁹ per cm and steradian.", "The line at 897 cm⁻¹ is 98% as strong as the strongest, so a small error could make them change places.", "In the vibration at 876 cm⁻¹, with the largest move of an atom taken as 0.1 Å, the first-order changes of length include −0.01 to +0.11 Å for Ge–O (1.72 to 1.77 Å long, and changing most at 1.72) and −0.10 to −0.02 Å for V–O (1.86 to 2.08 Å long, and changing most at 1.86).", "For the three strongest lines by the unsettled areas, the sites with at least 15% of the kinetic energy are: O3 (64%) and O4 (17%) in the Ag line at 876 cm⁻¹; O3 (42%), O1 (19%) and O2 (17%) in the Bg line at 897 cm⁻¹; O2 (43%), V (22%) and Ge (16%) in the Ag line at 514 cm⁻¹. An element's sites are numbered in the structure's order.", "With a least direct gap of only 0.52 eV in PBEsol, the Raman strengths are rough, and in our test a gap of 1.2 eV gave ZnO the wrong strongest line. They grow fast as a gap narrows, so any error in the gap shows in them, and a laser of 2.33 eV that is near the real gap, or above it, gives other strengths, by resonance.", "A separate calculation of its harmonic spectrum, by frozen waves, found no imaginary mode at its own wavevectors."]}, "run_times": {"this_property": ["r²SCAN+U finite-difference Γ-point phonons with their ground state (22 atoms, 48 k-points, spin-polarised): 46 min on 16 vCPUs (AMD EPYC).", "PBEsol single point (22 atoms, 45 k-points, spin-polarised): 29 s on 4 vCPUs (Intel Xeon).", "PBEsol DFPT Raman tensors and χ⁽²⁾ with their ground state (22 atoms, 75 k-points, 144-point k-mesh for the field's response in a reduced basis, spin-polarised): 43 min on 16 vCPUs (AMD EPYC).", "PBEsol single point (22 atoms, 45 k-points, spin-polarised): 54 s on 4 vCPUs (Intel Xeon).", "PBEsol single point (22 atoms, 144 k-points, spin-polarised): 34 s on 16 vCPUs (Intel Xeon).", "PBEsol single point with band energies, 2 runs (22 atoms, 144 k-points, spin-polarised): 37 s (bands at 17 k-points) and 76 s (bands at 116 k-points) on 16 vCPUs (Intel Xeon).", "Together these used 24 vCPU-hours."]}}